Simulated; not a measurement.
{"series": "Loss of NMe2 from La(NMe2)Z2 as a radical, in the gas", "what_changes": "the ligand Z, which stays", "about": "These values are gathered from the members' own records, and the series may have further members that aren't given here. A pair of members is compared in the methods that have both. The methods disagree on it if two put it in opposite orders, each by more than any stated margin, and it's otherwise too close to tell if one is within that margin. Signs are counted likewise. A percentage is null where the mean size is within the margin. Agreement between methods doesn't show that they're right.", "quantities": [{"quantity": "the reaction's enthalpy at 298 K, in kJ/mol", "methods_and_checks": ["Single points, in Gaussian bases, on PBE0-D3(BJ) structures, with shared vibrational and spin–orbit terms. CCSD(T) is in a triple-zeta basis, with MP2's correction to quadruple zeta. A member may never have been made. The check that follows covers only the members that are marked as within it. On 30 measured transition metals' bond enthalpies (nearly all to F, Cl or methyl, and none of them to Zr or Hf), ωB97M-V is off by a mean of 18 kJ/mol (4.8%), and passes the marks that were set beforehand."], "members": [{"member": "LaCp2(NMe2) (Z = Cp)", "note": "CCSD(T) is unsure for LaCp2, whose T1 diagnostic is 0.070.", "ωB97M-V": 345.4, "PBE0-D3(BJ)": 321.0, "r²SCAN-D4": 314.9, "ωB97M(2)": 339.2, "CCSD(T)": 346.8}, {"member": "LaCl2(NMe2) (Z = Cl)", "ωB97M-V": 372.8, "PBE0-D3(BJ)": 355.8, "r²SCAN-D4": 346.0, "ωB97M(2)": 367.7, "CCSD(T)": 366.8}, {"member": "La(NMe2)3 (Z = NMe2, dimethylamido)", "ωB97M-V": 336.9, "PBE0-D3(BJ)": 318.7, "r²SCAN-D4": 308.7, "ωB97M(2)": 326.5, "CCSD(T)": 330.6}], "agreement": {"margin": 4.0, "all methods": {"on_each_member's_sign": {"agree": 3, "disagree": 0}, "on_each_pair's_order": {"agree": 2, "disagree": 0, "too_close_to_tell": 1}}, "PBE0-D3(BJ) against ωB97M-V": {"on_each_member's_sign": {"agree": 3, "disagree": 0}, "on_each_pair's_order": {"agree": 2, "disagree": 0, "too_close_to_tell": 1}, "mean_difference": -19.9, "mean_absolute_difference_as_percent_of_the_mean_size": 5.6, "mean_absolute_difference_in_changes_between_members_as_percent_of_their_mean_size": 20.6}, "r²SCAN-D4 against ωB97M-V": {"on_each_member's_sign": {"agree": 3, "disagree": 0}, "on_each_pair's_order": {"agree": 3, "disagree": 0}, "mean_difference": -28.5, "mean_absolute_difference_as_percent_of_the_mean_size": 8.1, "mean_absolute_difference_in_changes_between_members_as_percent_of_their_mean_size": 10.3}, "ωB97M(2) against ωB97M-V": {"on_each_member's_sign": {"agree": 3, "disagree": 0}, "on_each_pair's_order": {"agree": 3, "disagree": 0}, "mean_difference": -7.23, "mean_absolute_difference_as_percent_of_the_mean_size": 2.1, "mean_absolute_difference_in_changes_between_members_as_percent_of_their_mean_size": 14.8}, "CCSD(T) against ωB97M-V": {"on_each_member's_sign": {"agree": 3, "disagree": 0}, "on_each_pair's_order": {"agree": 3, "disagree": 0}, "mean_difference": -3.63, "mean_absolute_difference_as_percent_of_the_mean_size": 1.3, "mean_absolute_difference_in_changes_between_members_as_percent_of_their_mean_size": 21.4}}}, {"quantity": "the length of the bond that breaks, in Å", "methods_and_checks": ["Relaxed in PBE0-D3(BJ), in the DFT code. On 33 measured gas-phase bond lengths, PBE0-D3(BJ) is off by a mean of 0.009 Å (0.5%), and passes the marks that were set beforehand."], "members": [{"member": "LaCp2(NMe2) (Z = Cp)", "PBE0-D3(BJ)": 2.261}, {"member": "LaCl2(NMe2) (Z = Cl)", "PBE0-D3(BJ)": 2.192}, {"member": "La(NMe2)3 (Z = NMe2, dimethylamido)", "PBE0-D3(BJ)": 2.275}]}]}